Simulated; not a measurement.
{"property": "capture of carriers at a defect's level", "host": "wurtzite AlN", "formula": "AlN", "space_group": "P6_3mc", "defect": "O on a site of N next to S on a site of N", "symbol": "O_N–S_N", "level": "(+2/+1)", "method": "Every value is calculated by DFT, and not measured, in our plane-wave PAW DFT code. Each is under its method's name: the screened hybrid HSE06; DD-r²SCAN, which is r²SCAN with a share of 1/ε∞ = 0.236 of unscreened exact exchange; the middle-range hybrid HISS; or plain r²SCAN, whose gap is too narrow. The cell has 160 sites, on r²SCAN's lattice, with one mean-value k-point and smooth cutoffs centred on 510 eV (HSE06 and HISS) and 540 eV (DD-r²SCAN and r²SCAN). Each charge's start came from a search of many sites, shapes and spins in r²SCAN and HSE06, on an earlier build. HSE06 relaxed those starts. To find two states that a downhill path joins, one charge's structure is then given the other charge and relaxed. Each method relaxed both states at those spins, and followed each along the line through the minima, with closed shells kept unpolarised. Lower electronic states were searched for at both minima's structures, and not at the other points. The points take a looser SCF tolerance than the default, which moved a test's energy by under 0.2 meV. Where the carrier leaves its orbital on the defect, the difference of the two curves is extended as a straight line. Levels have Kumagai and Oba's correction (Phys. Rev. B 89, 195205), and count from that method's own band edges. The ions beyond the cell are added, as a second vibration that a point charge displaces, to the relaxation energies, Huang–Rhys factors, light, barriers and cross-sections. Cross-sections follow Alkauskas, Yan and Van de Walle (Phys. Rev. B 90, 075202), on each method's anharmonic curves. All take HSE06's electron–phonon coupling with the bands within 26 meV of the edge, uncorrected for the cell's charge, and a point charge's Sommerfeld factor at HSE06's harmonic mean mass. That analysis is by our own code. There is no spin–orbit coupling, dispersion term, vibrational entropy or narrowing of the gap by vibrations.", "lab_check": {"result": "This kind missed most of the marks that were set before it was compared with measurements. Only its levels passed. The figures are HSE06's, mostly for Si, Ge and GaN, and no gate oxide or silicon nitride was checked.", "levels": "Passed in HSE06 and DD-r²SCAN, and missed in the other two. 55 of 57 were found, and missed by 0.13 eV on average (10% of the gap), and by up to 0.67. DD-r²SCAN's missed by 0.13, HISS's by 0.18 and r²SCAN's by 0.28. Differences within a host missed by 0.14 eV, which is 90% of their mean size, though those over 0.2 eV had the right sign in 93% of pairs. The only three in oxides (Ga₂O₃ and ZnO) were all about 0.4 eV too shallow (34 to 71% of their depth). HSE06's gaps of GaN and AlN are 8% too narrow, and the other hybrids' 5 to 16% too wide. Oxides' gaps may be further off.", "relaxation_energies": "Missed. 20 were too large by 0.17 eV on average (53% of the measured mean), as an offset and not a factor, and the other hybrids' were larger still. In GaN about 0.07 eV of that comes from how the measured ones are defined. Changes within a host were good to 28%, and those over 0.1 eV had the right sign in 96% of pairs. Ten phonon energies were 37% too low, largely as they leave out the ions beyond the cell.", "light": "Missed. All 16 energies were too low, by 0.45 eV on average (17%; DD-r²SCAN's missed by 12% and HISS's by 11%) and by up to 1.3 in ZnO, though changes over 0.2 eV within a host all had the right sign. Ten widths in GaN were within 11% on average, but their order was unreliable.", "cross_sections": "Missed badly. 30 of 44 got a value. The 16 that release under three times their relaxation energy were off by a median factor of 10, and by up to 10⁵. The other 14 were off by a median factor of about 6,000, and by up to 10¹⁰ or more, nearly all too low, as were all 7 at attractive centres.", "barriers": "Missed. The cross-sections' own had a value for only 11, which missed by 0.02 eV on average, or as much as their size. Of the 16 classical barriers on the curves, 8 were under 0.1 eV, and the rest were 0.12 to 2.3 eV. So a high barrier or a small cross-section here doesn't show that the real capture is slow."}, "known_error": "A random sample, of 69 levels of 25 defects, was repeated in HSE06 in a cell about twice as large, at one k-point. In gaps over 2 eV the levels moved by 0.3% of the gap on average, the relaxation energies by 1.5% of their mean and the barriers by 5% of theirs. In narrower gaps those were 1.3%, 7% and 27%, the last mostly in a few cases. Cross-sections typically moved under twofold, but at worst by over 10⁵ (in Ge). By the later, fuller set of those repeats, about one in nine distances between the minima, and one in seven Huang–Rhys factors, moved by 10% or more. Searching 26 crossings in all coordinates changed their barriers by about 20% of their mean, and lowered 5 by over 0.1 eV. In a small cell, VASP's HSE06 repeated 172 sums of the two relaxation energies to 0.3% of their mean in the wider gaps, and to 0.5% in the narrower. In one more it ended in another electronic state, and was 55% higher. A barrier that rests on an extended curve is rough. Searching 61 defects again, with three times the random moves, found a lower state at 7 of their 183 stable charges (4%).", "definitions": "Q is the mass-weighted distance along the straight line from the higher charge's minimum (x = 0) to the lower's (x = 1). A charge's relaxation energy is its energy at the other's structure above its own minimum. Its phonon energy is from the cell's curvature along Q about that minimum, and its Huang–Rhys factor counts the phonons in its relaxation. A barrier on the curves is the least classical energy at which the two states meet, with the carrier at its band's edge. Tunnelling or a crossing off the line can make a real activation energy far lower, and a repulsive centre's field adds to it. Marcus's is (released − λ)²/4λ, for the mean relaxation energy λ, where the two are within twofold. A capture is inverted if it releases more than the final charge's relaxation energy. Light's energies are vertical ones, between the level and that band's edge. They're given where they lie in the gap and both charges keep the carrier on the defect, and don't show that it glows. A width is at half height, for a Gaussian. It takes one vibration along the line for all those in the cell, and so is narrower than they would give wherever soft and stiff ones both take part. A cross-section is for direct capture by many phonons alone, into one final structure, and is the coefficient over √(3kT/m), with the density-of-states mass. It leaves out capture through excited or hydrogen-like states, other vibrations, Auger capture and light, so a real one can be far larger. The carrier is taken to be in its band, though many oxides trap holes by themselves. A host's atom between the sites, with an empty site beside it, has sometimes just swung aside by about 1 Å, with its bonds whole. A small v is a vacancy.", "notes_with_values_in_HSE06_unless_they_name_another_method": ["Some of these results are doubtful; see the notes after them."], "band_gap_eV": {"HSE06": 5.59, "DD-r²SCAN": 6.65, "HISS": 6.62, "r²SCAN": 4.91}, "level_above_valence_band_eV": {"HSE06": 4.24, "DD-r²SCAN": 4.73, "HISS": 4.81, "r²SCAN": 3.61}, "distance_between_the_minima_u½Å": {"HSE06": 2.02, "DD-r²SCAN": 2.03, "HISS": 2.03, "r²SCAN": 2.04}, "longest_move_of_an_atom_Å": {"HSE06": 0.22, "DD-r²SCAN": 0.23, "HISS": 0.23, "r²SCAN": 0.22}, "part_of_each_relaxation_energy_from_ions_beyond_the_cell_eV": 0.2, "states": [{"charge": 2, "net_spin_μB": 0, "structure_in_HSE06": "One O lies on a 4-fold site of N, with 4 Al at 1.88 to 2.01 Å. One S lies on a 4-fold site of N, with 4 Al at 2.19 to 2.27 Å. Those two atoms are 3.13 Å apart.", "relaxation_energy_eV": {"HSE06": 1.56, "DD-r²SCAN": 1.68, "HISS": 1.72, "r²SCAN": 1.56}, "phonon_energy_meV": {"HSE06": 53, "DD-r²SCAN": 55, "HISS": 55, "r²SCAN": 52}, "Huang_Rhys_factor": {"HSE06": 28.0, "DD-r²SCAN": 29.0, "HISS": 29.0, "r²SCAN": 28.0}}, {"charge": 1, "net_spin_μB": 1, "structure_in_HSE06": "One O lies on a 4-fold site of N, with 4 Al at 1.86 to 2.03 Å. One S lies on a 4-fold site of N, with 4 Al at 2.21 to 2.28 Å. Those two atoms are 3.05 Å apart.", "relaxation_is_a_rough_one_from_an_extended_curve_in": "HSE06 and r²SCAN", "relaxation_energy_eV": {"HSE06": 1.26, "DD-r²SCAN": 1.39, "HISS": 1.41, "r²SCAN": 1.29}, "phonon_energy_meV": {"HSE06": 54, "DD-r²SCAN": 57, "HISS": 58, "r²SCAN": 54}, "Huang_Rhys_factor": {"HSE06": 21.0, "DD-r²SCAN": 23.0, "HISS": 23.0, "r²SCAN": 22.0}}], "electron_capture": {"reaction": "O_N–S_N(+2) + e⁻ → O_N–S_N(+1)", "centre": "attractive", "energy_released_eV": {"HSE06": 1.36, "DD-r²SCAN": 1.92, "HISS": 1.81, "r²SCAN": 1.29}, "barrier_rests_on_an_extended_curve_in": "HSE06, DD-r²SCAN, HISS and r²SCAN", "barrier_on_the_curves_eV": {"HSE06": 0.0, "DD-r²SCAN": "0.0 to 0.1, by where the extension begins", "HISS": 0.01, "r²SCAN": 0.0}, "Marcus's_barrier_eV": {"HSE06": 0.0, "DD-r²SCAN": 0.02, "HISS": 0.01, "r²SCAN": 0.0}, "emitted_light_eV": {"DD-r²SCAN": 0.53, "HISS": 0.4}, "absorbed_light_that_frees_the_carrier_eV": {"HSE06": 2.92, "DD-r²SCAN": 3.6, "HISS": 3.53, "r²SCAN": 2.85}, "doubts_on_the_cross_section": "A value over 1.4e-13 cm² passes what s-wave scattering allows at 300 K, so it only shows that the capture is very fast.", "direct_multiphonon_cross_section_at_300_K_cm²": {"HSE06": 5.1e-12, "HISS": 3.5e-12, "r²SCAN": 5.3e-12}, "its_range_among_the_hybrids_in_decades": 0.2, "in_HSE06": {"coupling_eV_per_u½Å": 0.23, "coupling_taken_at": "O_N–S_N(+1)", "Sommerfeld_factor_at_300_K": 22.0, "coefficient_at_300_K_cm³_per_s": 0.00011, "cross_section_cm²": {"150 K": 1.1e-11, "450 K": 3.2e-12}, "its_activation_energy_near_300_K_eV": -0.03}}, "hole_capture": {"reaction": "O_N–S_N(+1) + h⁺ → O_N–S_N(+2)", "centre": "repulsive", "energy_released_eV": {"HSE06": 4.24, "DD-r²SCAN": 4.73, "HISS": 4.81, "r²SCAN": 3.61}, "Marcus's_barrier_eV": {"HSE06": 1.41, "DD-r²SCAN": 1.67, "HISS": 1.69, "r²SCAN": 0.84}, "emitted_light_eV": {"HSE06": 2.68, "DD-r²SCAN": 3.05, "HISS": 3.09, "r²SCAN": 2.05}, "its_width_at_0_K_eV": {"HSE06": 0.71, "DD-r²SCAN": 0.74, "HISS": 0.76, "r²SCAN": 0.71}, "absorbed_light_that_frees_the_carrier_eV": {"DD-r²SCAN": 6.11, "HISS": 6.22}, "direct_multiphonon_cross_section_at_300_K_cm²": {"HSE06": "under 1e-24", "DD-r²SCAN": "under 1e-24", "HISS": "under 1e-24", "r²SCAN": "under 1e-24"}, "in_HSE06": {"coupling_eV_per_u½Å": 0.028, "coupling_taken_at": "O_N–S_N(+1)", "Sommerfeld_factor_at_300_K": 0.0011}}, "agreement_between_methods": {"the_level_lies": {"in the gap's upper half": "HSE06, DD-r²SCAN, HISS and r²SCAN"}, "the_lower_barrier_on_the_curves_is": {"the electron's": "HSE06, HISS and r²SCAN"}, "the_electron's_capture_is": {"inverted": "HSE06, DD-r²SCAN, HISS and r²SCAN"}, "the_hole's_capture_is": {"inverted": "HSE06, DD-r²SCAN, HISS and r²SCAN"}, "range_of_λ_among_the_hybrids_as_percent_of_its_mean": 10}, "atoms_in_HSE06": {"orbital_that_takes_the_carrier": "By Löwdin's projections at x = 0.5 and one k-point, which can make like atoms differ, it has 28% on Al1 (mostly p), 14% on Al2 (mostly p), 9% on O1 (mostly s), 6% on N4 (mostly p) and 5% on N3 (mostly p), and 6% on the half of the atoms that is furthest from the defect.", "bonds_and_near_distances_that_change_most_Å_from_+2_to_+1": ["Al1–Al2 2.99 → 2.68", "Al4–O1 2.008 → 1.883", "Al3–O1 1.982 → 1.865", "Al1–O1 1.878 → 1.975", "Al2–O1 1.940 → 2.035", "Al1–S1 2.188 → 2.282", "N2–Al2 1.838 → 1.909"], "columns": "atom | place at x = 0, in Å from the defect's middle | move to x = 1, in Å | moments at x = 0 and 1, in μB | Bader charges likewise", "nearest_atoms": ["O1 | -1.56 0.02 0.03 | 0.01 -0.18 -0.13 | 0.00 0.10 | -1.79 -1.83", "S1 | 1.56 -0.02 -0.03 | -0.08 0.05 0.06 | 0.00 0.00 | -1.71 -1.70", "Al1 | -0.17 1.06 0.75 | -0.19 0.07 0.05 | 0.00 0.25 | 2.47 1.93", "Al2 | -3.16 0.93 0.65 | 0.12 0.06 0.04 | 0.00 0.16 | 2.49 2.43", "Al3 | -1.52 -1.87 0.65 | 0.01 -0.02 -0.03 | 0.00 0.01 | 2.49 2.50", "Al4 | -1.52 0.00 -1.97 | 0.00 -0.03 0.00 | 0.00 0.01 | 2.49 2.50", "Al5 | 1.59 -2.09 0.74 | -0.01 0.03 -0.01 | 0.00 0.00 | 2.46 2.46", "Al6 | 3.37 1.03 0.73 | -0.02 -0.01 -0.01 | 0.00 0.00 | 2.46 2.46", "Al7 | 1.60 -0.01 -2.30 | -0.01 0.00 0.07 | 0.00 0.00 | 2.48 2.47", "N1 | -3.06 0.89 2.51 | -0.04 0.00 0.07 | 0.00 0.06 | -2.48 -2.50", "N2 | -4.61 -0.01 0.03 | 0.06 0.03 0.03 | 0.00 0.00 | -2.48 -2.48", "N3 | -3.06 2.68 0.04 | -0.06 0.05 -0.04 | 0.00 0.07 | -2.48 -2.50", "N4 | -0.01 2.73 0.03 | 0.04 0.04 -0.03 | 0.00 0.06 | -2.47 -2.50"]}, "curves_in_HSE06": {"columns": "x | Q in u½Å | the cell's energy in eV above its own minimum, of O_N–S_N(+2) | of O_N–S_N(+1). Brackets mark a point that the curve leaves out, as one charge's electrons are changing their state there or before it, and a dash one that wasn't obtained.", "points": ["-1.41 | -2.84 | 2.596 | –", "-1.03 | -2.07 | 1.396 | (2.506)", "-0.67 | -1.35 | 0.597 | (1.724)", "-0.32 | -0.65 | 0.139 | (1.241)", "0.00 | 0.00 | 0.000 | (0.944)", "0.25 | 0.51 | 0.085 | 0.644", "0.50 | 1.01 | 0.340 | 0.321", "0.75 | 1.52 | 0.766 | 0.086", "1.32 | 2.67 | 2.375 | 0.157", "1.63 | 3.29 | 3.576 | 0.609", "1.95 | 3.93 | 5.055 | 1.406", "2.27 | 4.60 | 6.837 | 2.605"]}, "host_crystal": {"primitive_cell_Å": ["3.1071 0.0000 0.0000", "-1.5536 2.6908 0.0000", "0.0000 0.0000 4.9789"], "supercell_matrix": [[-4, 0, 0], [1, -2, 2], [2, 5, 0]], "nearest_image_Å": 12.4, "means_over_directions_in_r²SCAN": {"optical_permittivity": 4.24, "static_permittivity": 8.23, "mean_longitudinal_optical_phonon_meV": 113}, "masses_of_one_band_and_valley_in_HSE06": {"electron": {"density_of_states": 0.3, "harmonic_mean": 0.3}, "hole": {"density_of_states": 1.6, "harmonic_mean": 0.64}}}, "notes_on_the_results": {"notes_with_values_in_HSE06_unless_they_name_another_method": ["This O_N–S_N(+2) lies 0.07 eV above the lowest that was found at that charge, and so is metastable. The level between the two charges' lowest states is at 4.31 eV from the valence band's edge.", "O_N–S_N(+1) is never the lowest charge (a negative U), by at least 0.02 eV: +2 and 0 are equal at 4.29 eV from the valence band's edge.", "In the search for starts this pair at +2 lay above its separated parts at every Fermi level, so there it isn't bound, and would last only while they can't move.", "In DD-r²SCAN and HISS the carrier changes its orbital on the defect between the minima. The curves keep to one orbital, so barriers beyond that change are less sure."]}, "run_times": ["HSE06 relaxation and search for lower electronic states in our DFT code, 4 runs (160 atoms): 21 to 25 s each on one H100.", "HSE06 in our DFT code: both charges' relaxations, the points of both curves, and the searches for lower electronic states (160 atoms): 140 s on one H100.", "HSE06 relaxation of the perfect supercell, and band edges in the primitive cell, in our DFT code (160 atoms): 10 s on one H200.", "HSE06 electron–phonon couplings with the band edges in our DFT code (160 atoms): 102 s on one H100.", "DD-r²SCAN in our DFT code: both charges' relaxations, the points of both curves, and the searches for lower electronic states (160 atoms): 190 s on one H100.", "DD-r²SCAN relaxation of the perfect supercell, and band edges in the primitive cell, in our DFT code (160 atoms): 15 s on one H200.", "HISS in our DFT code: both charges' relaxations, the points of both curves, and the searches for lower electronic states (160 atoms): 166 s on one H100.", "HISS relaxation of the perfect supercell, and band edges in the primitive cell, in our DFT code (160 atoms): 26 s on one H200.", "r²SCAN in our DFT code: both charges' relaxations, the points of both curves, and the searches for lower electronic states (160 atoms): 442 s on 32 vCPUs (Intel Xeon 6975P-C).", "r²SCAN relaxation of the perfect supercell, and band edges in the primitive cell, in our DFT code (160 atoms): 20 s on one H200."]}